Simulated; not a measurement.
{"formula": "YbRhGe", "space_group": "Pnma", "property": "optical response and colour of a metal", "method": {"name": "r²SCAN", "program": "dft", "known_error": "In our tests on 21 metals, its reflectance near 633 nm missed the measured one by 4 percentage points in the median, but by 19 to 28 in copper, TiN and AuAl₂, and in an earlier test by 38 in VN."}, "notes": ["The spectrum is that of independent particles, without local fields or spin–orbit coupling. The free electrons' damping isn't calculated, but taken as 0.1 eV. The transitions between bands are smeared by 0.1 eV, and their lifetimes, which would smooth peaks and dips, are left out.", "A reflectance is a flat surface's at normal incidence, and the colour is that of its mirror reflection in daylight. They and ε are means over polarisations. The film is free-standing and has that mean ε, and the sunlight is AM1.5G. The sphere is far smaller than the wavelength, and a value for a range is a mean over photon energy.", "Correlation, which makes the electrons of a narrow f band heavier, is left out, so the real plasma energies are probably lower. r²SCAN misplaces the f levels of Yb, so the transitions from or to them are unreliable.", "The lowest plasmon is taken as the first energy at which ε₁ rises through zero with an ε₂ under 2, or under 5 if that zero is sharp. The strongest peak of energy loss can lie far higher. Over 8 eV ε₁ often grazes zero, so the plasmon can be many eV wide, and another zero could have counted. Its energy hasn't been tested against measurement.", "The remaining notes are on the crystal's structure and ground state.", "r²SCAN binds trivalent Yb too weakly, by about 0.6 eV for each Yb atom beyond its usual error, and divalent YbCl₂ by 0.4, in our tests against measurement. It also puts Yb's filled 4f levels too high, which narrows the gap of a compound of divalent Yb or closes it."], "caution": "The crystal's structure or ground state is in some doubt; see the notes after the results.", "values": {"unscreened_plasma_energy_of_free_electrons_eV": 2.54, "least_unscreened_plasma_energy_over_polarisations_eV": 1.89, "polarisation_of_plasmon_and_onset": "along b", "lowest_plasmon_eV": 15.47, "interband_onset_eV": null, "reflectance_percent": {"450 nm": 42, "550 nm": 44, "633 nm": 51, "650 nm": 51}, "permittivity_at_633_nm": {"ε1": -1.7, "ε2": 15}, "interband_ε2": {"0.5 eV": 75, "0.75 eV": 47, "1 eV": 34, "1.25 eV": 28, "1.5 eV": 19, "2 eV": 14, "3 eV": 11, "5 eV": 7.5}, "plasmonic_quality_−ε1/ε2_at_633_nm": 0.12, "colour_CIELAB": {"L*": 73, "a*": 4, "b*": 2, "C*": 5}, "sunlight_absorbed_by_an_opaque_piece_percent": 45, "daylight_through_a_10_nm_film_percent": 35, "width_of_hyperbolic_range_eV": 0.0, "absorption_of_a_small_sphere_in_water_um2_per_um3": {"400 to 700 nm": 19, "700 to 1350 nm": 6.4}, "mean_interband_ε2_from_800_to_2500_nm": 38}, "structure": {"cell": {"a": 7.027, "b": 4.304, "c": 7.299}, "sites": [["Yb", "4c", -0.0002, 0.25, 0.1876], ["Rh", "4c", 0.3485, 0.25, 0.9327], ["Ge", "4c", 0.204, 0.25, 0.6071]], "relaxed_in": "r²SCAN", "starting_structure": "a calculated one from the Materials Project"}, "ground_state": {"method": "r²SCAN", "program": "dft", "energy_above_hull_meV_per_atom": 0, "magnetic_order": "none"}, "notes_on_the_results": {"notes": ["The free electrons' plasma energy is 2.54 eV (1.9 along a, 3.4 along b and 2.1 along c). The plasmon is given for light polarised along b, where the crystal conducts best. That polarisation's ε₁ first rises through zero at 1.73 eV, but with an ε₂ of 13 that is too damped to count as a plasmon. The lowest zero that is sharp, or has little loss, is the plasmon at 15.47 eV.", "For light polarised along b, the ε₂ of the transitions between bands is already over 1 at 0.3 eV, the lowest energy that is looked at, so no onset is given. A clear window, in which it stays under 1 just above the plasmon, is looked for only where the plasmon lies under 5 eV.", "At 633 nm, depending on the polarisation, it reflects 49% along a, 50% along b and 56% along c, a contrast of 7 points.", "The absorption of a small sphere of it in water has no strong, clear peak between 0.5 and 5 eV, but rises to 58 μm² per μm³ by 5 eV. The sphere's plasmon needs ε₁ near −3.5 and a small ε₂.", "From 2.10 eV to 2.78 eV, ε₁ is negative for one polarisation and positive for another, and that is the widest of several such stretches. But to count as hyperbolic it has to be larger in size than ε₂ in both, and no such range is 0.05 eV wide. Within that stretch it comes nearest at 2.60 eV, where ε is 4.2 + 11i along a, −0.43 + 12i along b and −1.7 + 12i along c.", "The remaining notes are on the crystal's structure and ground state.", "Spin–orbit coupling takes the ground state's density of states at the Fermi level from 1.06 to 2.87 per eV per atom. So large a change may come from a sharp peak, and is then unreliable."]}, "run_times": {"this_property": ["r²SCAN single point with independent-particle optics (12 atoms, 270 k-points, 135-point k-mesh for the optics, 217 bands, k·p interpolation between the k-points): 2.9 min on 4 vCPUs (AMD EPYC)."]}}